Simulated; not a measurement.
{"step": "H2O2* → OOH* + H*", "covered_by": "CO*, 10 in the cell, or 9.9 a nm²", "face": "Rh(111)", "about": "Part of a network of reactions for the thermal atomic layer deposition of Rh on itself. The slab was cut from the crystal at rev-vdW-DF2's lattice (a = 3.811 Å), and is 6.6 Å thick, with its lowest 50% of atoms held. In rev-vdW-DF2's tests of this slab with Cl, CO and an adatom, a finer k-mesh than the energies' moved an energy of adsorption by up to 0.01 eV (0.6%), a wider cell (where the site was the same) by 0.04 eV (2.1%), and more held layers by 0.06 eV (3.0%), where the percentages are of those energies' mean size. The clean slab has no moment in rev-vdW-DF2, but r²SCAN+rVV10 has a magnetic state that is 3 meV an atom lower, which isn't used.", "method": "Plane-wave PAW DFT in our DFT code. rev-vdW-DF2 made the structures and vibrations, from starts that learned potentials proposed, and r²SCAN+rVV10, optB88-vdW and RPBE are single points on those structures. optB88-vdW is close kin to rev-vdW-DF2, so their agreement shows little. RPBE has no dispersion, so it binds large fragments too weakly, to the slab and to each other. A star marks what is adsorbed. Energies are electronic, with no zero-point energy unless they say so. PET-MAD ran with D3 dispersion. The slab is Rh64, with its lowest 32 atoms held, in a cell of 1.01 nm² by 22.5 Å, with a dipole correction. Its k-mesh is 2×2 shifted for structures and 3×3 shifted for energies, which are extrapolated from a Gaussian smearing of 0.2 eV. Each energy had a search for lower electronic states. rev-vdW-DF2's also tested for a magnet, and the other methods have spin only where it found one. In a bond or a structure the slab's atoms are marked (s) and the layer's (l), and z is from the slab's highest atom under the layer alone. Atoms count as bonded within 1.22 times the sum of their covalent radii plus 0.1 Å, and hollows of different stacking aren't told apart. Wavenumbers are with the slab held still, so by the reduced mass the stretch of a bond to one of its atoms is too low, by up to about half where that atom is much the lighter. The layer is held still too, so the stretch of a heavy atom's bond to one of its light atoms can be several times too low. The layer's copies are spectators, and whatever the equation names is added to them. Every structure has that same count, which stay whole on the slab but are arranged anew, and its energy is taken against the layer alone, as its own search arranged it, which needn't be the lowest way. What is added can squeeze the spectators into the rest of a small cell, which can cost more than on a wide face at this coverage. Only a metal atom that is added, bare or in a complex, may bond to spectators, and not if one of its ligands is their like. Any other bond to one counts as another species, and so as another step. Whether such a layer would form, or last at a process's temperature, isn't tested here. Each reactant and product is at its lowest found, in a cell of its own with the whole layer.", "the_layer_alone_in_rev-vdW-DF2": {"copies_by_their_bonds": {"C to 3 Rh": 6, "C to 2 Rh": 2, "C to 1 Rh": 2}}, "search": "The learned potential PET-MAD began 18 scans and 40 guesses with the bonds half made, tried tops in 96 further arrangements of the spectators, and refined the lowest. DFT tried 3 of its lowest paths, and a lower one may exist. Moves between sites, of the spectators too, are taken to be faster than the step.", "known_errors": ["Against 15 barriers of small molecules on Ru, Rh, Ir and NiAl, derived from measurements (three are those of functionals that match molecular beams, one of them RPBE), the mean absolute error was 0.41 eV (46% of the mean size) in rev-vdW-DF2, 0.50 (55%) in r²SCAN+rVV10, 0.35 (39%) in optB88-vdW and 0.16 (18%) in RPBE. On average rev-vdW-DF2 put the 7 from the gas 0.56 eV (77%) too low, the 5 splittings on the surface 0.29 eV (31%) too low and the 3 recombinations 0.28 eV (22%) too high. In rev-vdW-DF2, 29 differences between them of over 0.2 eV (0.87 on average) were 58% off, and 86% had the right sign. So rev-vdW-DF2 missed our pass mark (0.2 eV and 25%, with differences under 50% off and 85% right in sign). RPBE met it. Trends between faces are barely tested. No measured case had a halogen, a precursor or a large ligand, or was on Mo or a silicide.", "That check is of clean faces. Among spectators only two values were checked, water's binding among O on Ru and CO's barrier to burning among O on Rh (with 0.44 of a layer, against the measured 0.5), and the mean absolute error was 0.18 eV (20% of the mean size) in rev-vdW-DF2, 0.33 (37%) in r²SCAN+rVV10, 0.18 (21%) in optB88-vdW and 0.27 (30%) in RPBE. These are too few for a pass.", "A lower arrangement may exist. A fragment that is no step's reactant has seldom had such a start.", "Of 161 random states and tops on covered faces, a search twice as long from another seed found one lower by over 0.1 eV for 29 (18%), by 1.12 eV at most, and only a higher one for 25. It found one for 1 of the 2 that had none.", "In 14 random cases with no spin in the narrower cells, VASP's r²SCAN+rVV10 gave the saddles' heights over their two ends within 0.008 eV of this program's on average (1.0% of their mean size), and 0.04 eV at worst."], "outcome": "The top is a saddle that was converged on DFT's forces, with a negative curvature along its mode. DFT relaxations from its two sides gave the structures before and after it. Those could stop at 0.05 eV/Å, so either may be a shelf and no true minimum.", "top_above_the_reactants_eV": {"covered": {"rev-vdW-DF2": 1.0, "r²SCAN+rVV10": 1.02, "optB88-vdW": 1.04, "RPBE": 1.21, "range": "0.21 eV, 20% of their mean size (0.04 eV without RPBE)"}}, "top_above_the_free_molecule_eV": {"covered": {"rev-vdW-DF2": 0.31, "r²SCAN+rVV10": 0.07, "optB88-vdW": 0.29, "RPBE": 1.56, "range": "1.49 eV, 267% of their mean size (0.24 eV without RPBE)", "signs": "agree"}}, "top_above_the_products_eV": {"covered": {"rev-vdW-DF2": 0.55, "r²SCAN+rVV10": 0.7, "optB88-vdW": 0.64, "RPBE": 0.71, "range": "0.16 eV, 25% of their mean size (0.15 eV without RPBE)"}}, "reaction_energy_eV": {"covered": {"rev-vdW-DF2": 0.45, "r²SCAN+rVV10": 0.32, "optB88-vdW": 0.4, "RPBE": 0.5, "range": "0.18 eV, 43% of their mean size (0.13 eV without RPBE)", "signs": "agree"}}, "rates": {"about": "By transition-state theory, at kT/h over the highest in free energy of the top and the two sides, with no tunnelling, diffusion or count of equivalent paths. Where two fragments meet, a constant is per site, and is to be multiplied by both coverages. The adsorbate's atoms vibrate harmonically on a rigid slab, with imaginary modes and those under 50 cm⁻¹ raised to that, which understates the entropy of what is loosely bound. They leave out the layer's own vibrations and the entropy of its arrangements.", "°C": [200, 300, 400], "forward": {"rev-vdW-DF2_zero_point_change_to_the_top_eV": -0.2, "rev-vdW-DF2_prefactor_over_the_top_at_300_°C_per_s": "2.5e+12", "log10_rate_constant_per_s": {"rev-vdW-DF2": [3.9, 5.4, 6.5], "r²SCAN+rVV10": [3.6, 5.2, 6.3], "optB88-vdW": [3.4, 5.0, 6.2], "RPBE": [1.7, 3.6, 4.9], "range": [2.2, 1.8, 1.6], "range_without_RPBE": [0.5, 0.4, 0.3]}}, "backward": {"rev-vdW-DF2_zero_point_change_to_the_top_eV": -0.04, "rev-vdW-DF2_prefactor_over_the_top_at_300_°C_per_s": "5.5e+12", "log10_rate_constant_per_s": {"rev-vdW-DF2": [7.3, 8.3, 9.0], "r²SCAN+rVV10": [5.6, 6.9, 7.8], "optB88-vdW": [6.3, 7.5, 8.3], "RPBE": [5.6, 6.9, 7.8], "range": [1.7, 1.4, 1.2], "range_without_RPBE": [1.7, 1.4, 1.2]}}, "from_the_gas": {"about": "Of an ideal gas that is trapped at every collision, and then either leaves or takes this step, on 15 sites a nm². It assumes a free way to where the path begins, which may be a ready hole in the layer, so the real chance may be orders of magnitude lower.", "collisions_per_site_and_s_at_10_Pa": [14000.0, 13000.0, 12000.0], "log10_chance_per_collision_if_the_way_in_is_free": {"rev-vdW-DF2": [-6.3, -5.9, -5.5], "r²SCAN+rVV10": [-3.7, -3.7, -3.7], "optB88-vdW": [-6.0, -5.7, -5.3], "RPBE": [-19.6, -16.8, -14.9], "range": [15.9, 13.1, 11.2], "range_without_RPBE": [2.6, 2.2, 1.8]}}}, "in_rev-vdW-DF2": {"apart": {"H2O2*": "O to 1 Rh", "H*": "H to 3 Rh", "OOH*": "O to 3 Rh"}, "along_the_path": {"before": {"eV_against_the_top_on_the_structures_mesh": -1.02, "parting_O3–H4_Å": 0.99, "bonded": "O to 1 Rh"}, "top": {"eV_against_the_top_on_the_structures_mesh": 0.0, "parting_O3–H4_Å": 1.54, "bonded": "O to 1 Rh (×2); H to 1 Rh"}, "after": {"eV_against_the_top_on_the_structures_mesh": -0.26, "parting_O3–H4_Å": 2.27, "bonded": "O to 1 Rh (×2); H to 2 Rh"}}, "at_the_top": {"bonds_to_the_slab_Å": {"O1–Rh(s)": [2.22], "O3–Rh(s)": [2.12], "H4–Rh(s)": [1.7]}, "own_bonds_Å": {"O1–H2": 1.0, "O1–O3": 1.48}, "bader_charge_e": -0.21, "bader_charges_e": {"O1": -0.57, "H2": 0.61, "O3": -0.38, "H4": 0.13}, "work_function_eV": {"the_layer_alone": 7.07, "with_it": 6.82}, "wavenumbers_cm-1": "696i 148 202 254 318 381 534 688 714 1216 1270 3303", "to_the_nearest_spectators_Å": ["H2–O(l) 1.97", "O3–C(l) 2.70", "H4–C(l) 2.93"], "structure_Å": "O1 0.00 0.00 1.96; H2 -0.53 -0.71 2.42; O3 -0.99 1.10 1.89; H4 -2.20 0.52 1.12; Rh(s) 0.42 -0.49 -0.17; Rh(s) -0.90 1.75 -0.13; Rh(s) -2.27 -0.53 -0.21; O(l) -2.11 -1.89 2.45; C(l) 0.97 2.91 1.46; C(l) -4.88 -0.46 1.78"}}, "notes": ["The clean face's top is no saddle.", "In RPBE the reactant lies above the free molecule at this structure, so barriers and rates from that state mean little there."], "doubts": ["Some of these results are doubtful; see the notes after them."], "notes_on_the_results": {"doubts": ["In rev-vdW-DF2 4 of 6 starts of OOH* didn't stay as they were. The lowest of those became OH* + O*, 2.08 eV below the given state, which may be short-lived.", "OOH* on the clean face has no bond to the surface, but a Bader charge of -0.66 e in rev-vdW-DF2. The energy of such a transfer of charge depends on the cell's area, and these functionals tend to overstate it.", "In rev-vdW-DF2 3 of 4 starts of OOH* on the clean face didn't stay as they were. The lowest of those became OH* + O*, 2.87 eV below the given state, which may be short-lived."]}, "run_times": ["a search for a fragment's layers with the learned potential PET-MAD (104 atoms): 1,546 s on 16 vCPUs (AMD EPYC).", "anneals by molecular dynamics, and relaxations with a learned potential, and not DFT (84 atoms): 80 s on one shared H100.", "relaxations with a learned potential, and not DFT (84 atoms): 2 s on one shared H100.", "rev-vdW-DF2 relaxation of a slab in our DFT code, 4 runs (84 atoms): 51 to 101 s each on 16 vCPUs (AMD EPYC).", "rev-vdW-DF2 single point on a slab in our DFT code, with a search for lower electronic states, 4 runs (84 to 88 atoms): 41 to 300 s each on 16 vCPUs (AMD EPYC, Intel Xeon).", "a search for a fragment's poses with the learned potential PET-MAD (68 atoms): 229 s on 16 vCPUs (AMD EPYC).", "a search for a step's saddles with the learned potential PET-MAD, 2 runs (68 to 88 atoms): 1,323 to 1,823 s each on 16 vCPUs (AMD EPYC).", "a search for a fragment's poses among spectators with the learned potential PET-MAD (88 atoms): 531 s on 16 vCPUs (Intel Xeon).", "rev-vdW-DF2 search for a saddle and its ends in our DFT code, with the learned potential PET-MAD choosing the steps (88 atoms): 734 s on 16 vCPUs (AMD EPYC).", "r²SCAN+rVV10 single point on a slab in our DFT code, with a search for lower electronic states, 2 runs (84 to 88 atoms): 127 to 228 s each on 16 vCPUs (AMD EPYC, Intel Xeon).", "optB88-vdW single point on a slab in our DFT code, with a search for lower electronic states, 2 runs (84 to 88 atoms): 50 to 64 s each on 16 vCPUs (AMD EPYC).", "RPBE single point on a slab in our DFT code, with a search for lower electronic states, 2 runs (84 to 88 atoms): 36 to 76 s each on 16 vCPUs (AMD EPYC, Intel Xeon).", "rev-vdW-DF2 force constants of an adsorbate by finite differences in our DFT code (88 atoms): 518 s on 16 vCPUs (Intel Xeon)."]}